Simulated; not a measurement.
{"formula": "MgTa2O6", "space_group": "Pbcn", "property": "point defect", "of": {"defect": "interstitial Ta"}, "method": {"name": "HSE06 supercell at one k-point, with the atoms held where r²SCAN left them after a search in PBEsol, and corrected for its size", "program": "VASP 6.6.1, with our DFT code for the band gap and the permittivities, and pydefect 0.10.1 for the correction"}, "notes": ["Charges from +5 to −3 were calculated, in a supercell of 144 atoms whose images lie 11.4 Å apart. There, at one mean-value k-point, away from Γ, VASP relaxed 24 defect structures with PBEsol, and then, with r²SCAN, the best at each charge that the defect held. A relaxation stops, often at its first step in the second functional, once it is predicted to gain under 4 meV more in the first or 8 meV in the second, and that gain is counted. One that runs out of steps may have up to 50 meV left. The size correction (after Kumagai and Oba) uses a static permittivity of 12 to 24 by axis.", "Each charge's spin was chosen at a k-point that splits degenerate levels, and in PBEsol unless another came close there, so a higher one may be the true one. Only its likeliest places were calculated, so a lower one may have been missed. Only the nearest neighbours are listed, so longer bonds may be left out.", "The remaining notes are on the crystal's structure and ground state.", "In a wide-gap oxide of Ti, V, Nb, Ta, Mo or W, the gap in r²SCAN is typically 0 to 15% below the measured edge of absorption, by our tests."], "caution": "Some of these results are doubtful; see the notes after them.", "values": {"host_band_gap_eV": 5.76, "stable_charges": [5, 4, 3, 2, 1, -1, -2, -3], "further_charges_may_be_stable": true, "transition_levels": [{"charges": "+5/+4", "above_valence_band_eV": 3.29, "below_conduction_band_eV": 2.47}, {"charges": "+4/+3", "above_valence_band_eV": 3.29, "below_conduction_band_eV": 2.47}, {"charges": "+3/+2", "above_valence_band_eV": 4.43, "below_conduction_band_eV": 1.33}, {"charges": "+2/+1", "above_valence_band_eV": 4.57, "below_conduction_band_eV": 1.19}, {"charges": "+1/-1", "above_valence_band_eV": 4.83, "below_conduction_band_eV": 0.92}, {"charges": "-1/-2", "above_valence_band_eV": 5.22, "below_conduction_band_eV": 0.54}, {"charges": "-2/-3", "above_valence_band_eV": 5.22, "below_conduction_band_eV": 0.53}]}, "structure": {"cell": {"a": 14.19, "b": 5.713, "c": 5.038}, "sites": [["Mg", "4c", 0, 0.1606, 0.25], ["Ta", "8d", 0.1598, 0.3215, 0.7424], ["O", "8d", 0.0793, 0.1155, 0.5902], ["O", "8d", 0.0962, 0.3952, 0.0712], ["O", "8d", 0.2442, 0.3745, 0.4176]], "relaxed_in": "r²SCAN", "starting_structure": "a guess, made by putting other elements into another crystal's structure, and relaxing or resizing it with learned potentials"}, "ground_state": {"method": "r²SCAN", "program": "our DFT code", "energy_above_hull_meV_per_atom": 0, "magnetic_order": "none"}, "notes_on_the_results": {"notes": ["VASP then ran HSE06 on nine of the defect's structures and on the perfect cell, with the atoms held. Those are the states that were stable in r²SCAN or might become so, with any other spin that lay lowest in PBEsol but that neither of the two could hold, and the hybrid hasn't tested any other charge. The valence-band top is the perfect cell's highest level, moved by r²SCAN's step from its k-point to the true top, and the gap of 5.8 eV is HSE06's by our DFT code. These values leave out spin–orbit coupling, which narrows the ground state's gap by 0.03 eV.", "As the Fermi level rises through the gap, the defect's charge goes from +5 to +4, then +3, then +2, then +1, then −1, then −2, then −3. (+5/+4) lies 3.29 eV above the valence-band top and 2.47 eV below the conduction-band bottom. (+4/+3) lies 3.29 eV above the valence-band top and 2.47 eV below the conduction-band bottom. (+3/+2) lies 4.43 eV above the valence-band top and 1.33 eV below the conduction-band bottom. (+2/+1) lies 4.57 eV above the valence-band top and 1.19 eV below the conduction-band bottom. (+1/−1) lies 4.83 eV above the valence-band top and 0.92 eV below the conduction-band bottom. It takes more than one electron at once, but there the charge 0 lies 0.02 eV higher, so near that a negative U isn't shown. (−1/−2) lies 5.22 eV above the valence-band top and 0.54 eV below the conduction-band bottom. (−2/−3) lies 5.22 eV above the valence-band top and 0.53 eV below the conduction-band bottom.", "Counting from the valence-band top, the study from r²SCAN's energies, in the same gap, has (+5/+3) at 3.29 eV; (+3/+2) at 4.40 eV; (+2/+1) at 4.56 eV; (+1/0) at 4.80 eV; (0/−1) at 4.81 eV; (−1/−3) at 5.15 eV.", "At a charge of +3, it has 6 O at 2.01 to 2.06 Å. At a charge of +2, with one unpaired electron and 83% of the atoms' spin on three Ta, it has 6 O at 2.03 to 2.10 Å. At a charge of +4, with one unpaired electron and 51% of the atoms' spin on one Ta, it has 6 O at 2.01 Å. At a charge of +1, it has 6 O at 1.97 to 2.13 Å. At a charge of +5, it has 6 O at 1.93 to 2.00 Å.", "Where Ta has a partly filled d or f shell, its levels are less sure, since its structures and spins come from semilocal functionals, and a hybrid too can misplace such a shell. At a charge of +5 the correction for the cell's size is 2.2 eV. It takes the charge as a point, and hasn't been tested here at so high a charge, so what rests on that state is less sure than usual.", "The charges +4, +2 and −2 are stable by 0.07 eV at most, which is within this method's error, so they may not all be stable. In the study in r²SCAN, the last electron at a charge of −2 and −3 is bound hardly more deeply, if at all, than one that traps itself in the perfect crystal, which gains 0.62 eV with its self-interaction avoided. So it may belong or pass to the host, and those charges may not be stable. In such a compound of Ta, HSE06's gap may be too wide as well as too narrow, and the levels' depths err with it."], "on_the_method": {"known_error": "This sort of defect wasn't checked systematically, but donors' levels deeper than 0.1 eV were 0.3 eV from measured ones on average, and anion vacancies' 0.5 eV."}}, "run_times": {"this_property": ["Our DFT code, r²SCAN single point (36 atoms, 24 k-points): 12 s on 4 vCPUs (Intel Xeon).", "Our DFT code, HSE06 single point with band energies (36 atoms, 18 k-points, bands at 2 k-points): 74 s on 16 vCPUs (AMD EPYC).", "Our DFT code, r²SCAN single point with band energies (36 atoms, 50 k-points, bands at 4 k-points): 5 s on 16 vCPUs (AMD EPYC).", "Our DFT code, r²SCAN DFPT Γ-point phonons, permittivity and Born charges with their ground state (36 atoms, 24 k-points, further k-points of its own for the field's response): 77 s on 16 vCPUs (AMD EPYC).", "pydefect, finite-size charge corrections, 40 runs: 1 to 3 s each on 4 vCPUs, summing to 80 s.", "Its runs, timed or not, include those on the perfect crystal, and the semilocal search for the defect's structures."]}}